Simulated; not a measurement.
{"formula": "Hf3P", "space_group": "P4_2/n", "property": "electric field gradients and quadrupole couplings", "method": {"name": "r²SCAN", "program": "our DFT code", "known_error": "In our tests on 74 crystals, 83 quadrupole couplings of various elements lay typically 10% from the measured ones, and within 25% four times in five, though small ones can be far off."}, "notes": ["The gradients are for atoms at rest. Vzz is the tensor's principal value of largest size. A coupling is the size of eQVzz/h, for the isotope's tabulated quadrupole moment Q (Stone, IAEA, INDC(NDS)-0833, 2021). A site's number counts its element's sites in the structure's order.", "Spin–orbit coupling is left out, which can move the gradients at and beside Hf. In our tests it moved some heavy elements' by next to nothing, and Bi's in Bi₂Se₃ by over half."], "caution": "Some of these results are doubtful; see the notes after them.", "values": {"sites": {"Hf1": {"Vzz_1e21_V_per_m2": -14.1, "asymmetry": 0.84, "Vzz_axis": "at 61° to its shortest bond (to P)", "isotope": "177Hf", "quadrupole_coupling_size_MHz": 1146, "highest_NQR_line_MHz": 227}, "Hf2": {"Vzz_1e21_V_per_m2": -21.2, "asymmetry": 0.16, "Vzz_axis": "at 51° to its shortest bond (to P)", "isotope": "177Hf", "quadrupole_coupling_size_MHz": 1727, "highest_NQR_line_MHz": 369}, "Hf3": {"Vzz_1e21_V_per_m2": 15.5, "asymmetry": 0.78, "Vzz_axis": "at 86° to its shortest bond (to P)", "isotope": "177Hf", "quadrupole_coupling_size_MHz": 1262, "highest_NQR_line_MHz": 253}, "P": {"Vzz_1e21_V_per_m2": 0.98, "asymmetry": 0.87}}}, "structure": {"origin_choice": 2, "cell": {"a": 10.676, "c": 5.296}, "sites": [["Hf", "8g", 0.0343, 0.5689, 0.2387], ["Hf", "8g", 0.112, 0.2225, 0.0293], ["Hf", "8g", 0.1427, 0.6655, 0.7182], ["P", "8g", 0.0446, 0.2094, 0.5363]], "relaxed_in": "r²SCAN", "starting_structure": "a calculated one from the Materials Project"}, "ground_state": {"method": "r²SCAN", "program": "our DFT code", "energy_above_hull_meV_per_atom": 0, "magnetic_order": "none"}, "notes_on_the_results": {"notes": ["At P, a coarser mesh of k-points may change the gradient by up to a quarter, or by 0.04 × 10²¹ V/m² where it is small.", "Where the asymmetry is near 1, Vzz's sign and axis say little.", "The remaining notes are on the crystal's structure and ground state.", "Only estimates put some other structures of this formula higher, so one may still be lower. They rest partly on a stored DFT result in VASP's r²SCAN, shifted by a fit to the scale of our DFT code's r²SCAN, and partly on a structure that a learned potential relaxed, and DFT didn't."]}, "run_times": {"this_property": ["Our DFT code, r²SCAN single point with electric field gradients, 2 runs (32 atoms): 30 s (80 k-points) and 44 s (160 k-points) on 16 vCPUs (AMD EPYC)."]}}